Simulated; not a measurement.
{"material": "amorphous Hf₇₇Si₂₃ oxynitride with 25% N", "nominal_atomic_percent": {"Hf": 27.72, "N": 16.0, "O": 48.0, "Si": 8.28}, "how_its_cells_were_made": "The learned potential PET-MAD-S 1.6 cooled 6 melts of about 100 atoms (starting temperature 4300 to 4500 K) at 96 to 98 K/ps, with its pressure corrected to DFT's, to 45% of their starting temperature, and then to 300 K in a few ps. VASP, in r²SCAN+rVV10 without spin, then relaxed each glass's atoms and volume at 0 K. Springs kept the hot anions from pairing. So fast a quench leaves more disorder than a real glass has, and the composition may really crystallise or unmix.", "cell": "Number 5 of 6. One cell's values scatter about the glass's.", "atoms_in_the_cell": {"Hf": 28, "N": 16, "O": 48, "Si": 8}, "structure": {"method": "A learned potential's quench, last relaxed in r²SCAN+rVV10 by our DFT code.", "cubic_cell_side_angstrom": 10.737, "positions_angstrom": {"Hf": [[1.14, 9.25, 6.47], [4.8, 3.43, 4.37], [7.67, 3.7, 6.39], [0.37, 6.86, 8.91], [9.88, 1.45, 6.5], [8.27, 9.1, 6.17], [6.02, 7.71, 1.46], [2.35, 4.42, 9.88], [10.07, 6.7, 5.59], [4.61, 1.76, 9.71], [1.83, 4.84, 3.2], [7.62, 0.94, 3.74], [7.49, 5.83, 3.87], [9.82, 0.04, 1.65], [1.55, 9.02, 3.41], [2.26, 0.25, 1.19], [10.24, 3.49, 9.11], [1.83, 1.64, 3.99], [5.16, 5.19, 7.11], [8.0, 6.71, 9.0], [4.46, 9.03, 6.64], [6.07, 1.07, 6.67], [2.64, 7.08, 1.06], [4.02, 7.08, 4.25], [10.06, 10.21, 9.33], [7.55, 3.52, 0.99], [2.63, 1.68, 7.08], [6.71, 0.12, 0.81]], "N": [[8.48, 7.77, 4.46], [6.64, 7.88, 9.92], [8.76, 1.83, 2.28], [8.46, 4.43, 2.69], [2.2, 7.05, 3.12], [7.93, 9.93, 2.47], [4.15, 8.78, 8.75], [0.75, 0.51, 2.7], [4.23, 3.8, 0.15], [4.51, 6.53, 0.78], [1.06, 4.88, 8.16], [6.17, 4.75, 5.2], [2.98, 3.02, 2.87], [5.23, 9.46, 0.73], [2.84, 8.67, 5.32], [3.05, 0.0, 3.26]], "O": [[4.54, 5.46, 9.01], [8.59, 10.67, 10.6], [5.77, 0.56, 2.82], [5.73, 6.51, 3.19], [1.94, 5.14, 1.25], [10.68, 1.38, 8.4], [9.52, 3.4, 7.22], [6.54, 9.62, 6.94], [8.98, 2.55, 4.78], [2.95, 0.26, 9.88], [5.98, 10.74, 9.51], [1.27, 9.08, 8.86], [7.16, 5.32, 7.76], [6.35, 2.03, 0.21], [8.8, 5.21, 5.38], [1.27, 2.98, 6.17], [0.32, 3.34, 3.36], [3.6, 2.02, 5.38], [0.15, 8.59, 4.87], [4.48, 0.96, 7.79], [5.09, 10.48, 5.19], [4.93, 7.13, 6.19], [0.45, 0.04, 0.13], [2.66, 10.34, 7.36], [3.06, 2.78, 8.71], [7.93, 1.51, 7.14], [3.94, 1.48, 0.96], [8.81, 3.12, 10.37], [0.65, 7.36, 7.02], [9.61, 5.56, 9.49], [10.24, 8.78, 2.37], [7.98, 7.23, 2.01], [8.78, 7.36, 7.12], [6.71, 5.12, 0.0], [3.62, 5.11, 4.13], [5.56, 3.32, 2.45], [3.27, 4.64, 6.6], [8.7, 0.0, 5.09], [4.9, 8.74, 3.26], [1.0, 0.58, 5.71], [0.98, 5.39, 5.28], [5.82, 3.13, 7.34], [1.94, 6.59, 9.99], [9.85, 9.99, 7.22], [9.61, 8.2, 9.46], [0.99, 3.21, 10.42], [6.41, 2.11, 4.97], [2.15, 9.03, 1.29]], "Si": [[4.15, 2.97, 1.64], [8.69, 8.44, 2.86], [5.08, 5.28, 10.54], [4.66, 10.34, 3.59], [2.78, 9.73, 8.92], [9.41, 3.16, 3.26], [5.49, 9.12, 9.79], [1.62, 4.56, 6.59]]}}, "density": {"method": "The volume that VASP's r²SCAN+rVV10 gave after the learned potential's quench.", "known_error": "It was 4% from the measured density (root mean square) in 45 oxide glasses and dense films.", "g_per_cm3": 8.34}, "thermal_conductivity": {"method": "Calculated by the harmonic theory of Allen and Feldman, in r²SCAN+rVV10 without spin, by our plane-wave PAW DFT code. That relaxed the cell's atoms again at its volume, to 0.003 eV/Å, and found its force constants by perturbation theory, at 500 eV and Γ. They were interpolated to 4×4×4 wavevectors, with the long-ranged forces of the Born charges. A mode's diffusivity sums its couplings to the others by the heat flux, and we gave that sum's delta function a Gaussian's standard deviation of 1.2 meV, which is four spacings of the lower half of the modes. The modes have Bose–Einstein statistics, and the structure is frozen at every temperature. Anharmonicity, the long free paths of sound waves, any electrons' heat and a film's interfaces are left out.", "known_error": "It usually reads low, and it failed its check on films. For about 55 bulk oxide glasses at room temperature, it gave a median 0.8 of the measured value, and 0.65 to 1.1 for eight in ten. About a quarter of those were measured as diffusivities, which we multiplied by our own heat capacities. For 19 oxide and nitride films the median was 0.8 too, but that range was 0.5 to 1.6, and it predicted the changes between one laboratory's films no better than assuming none. In–Zn and In–Ga–Zn oxides read 0.45 to 0.75, and no oxide of Hf or Zr could be checked. Other temperatures are nearly unchecked, and the cold values can be much lower still, as Si₃N₄'s was at 100 K.", "at_300_k_w_per_m_k": 0.726, "along_x_y_and_z_at_300_k_w_per_m_k": [0.734, 0.748, 0.697], "by_temperature_w_per_m_k": {"100 K": 0.353, "150 K": 0.485, "200 K": 0.589, "250 K": 0.668, "300 K": 0.726, "400 K": 0.803, "500 K": 0.848, "600 K": 0.876}}, "dielectric_response": {"method": "Perturbation theory in r²SCAN+rVV10 by our DFT code, on a shifted 2×2×2 mesh, with the ions' part from the harmonic modes at Γ. One soft mode can dominate that part in a cell.", "known_error": "These weren't themselves checked against measurements. In 356 oxide cells both constants were a median 2% above those of a method in VASP, whose static constant erred by about 25% against measured oxides. That one was 1.6 to 1.8 times too high for five of nine films with much La or Zr, and only 0.4 to 0.6 of the four highest measured constants, those of Nb₂O₅, SrTa₂O₆, LaLuO₃ and a bismuth borate.", "electronic_dielectric_constant": 4.63, "static_dielectric_constant": 16.6, "mean_born_charges_e": {"Hf": 4.84, "N": -2.86, "O": -2.44, "Si": 3.44}}, "run_times": ["r²SCAN+rVV10 relaxation, perturbation theory with a field and Allen–Feldman sums in our DFT code (100 atoms): 824 s on 16 vCPUs (AMD EPYC)."]}